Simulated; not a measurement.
{"material": "amorphous SiO₂/largely crystalline HfO₂ with an oxide layer of 50% Ta and 50% Tl", "family": "dipole layers between amorphous silica and largely crystalline hafnia", "design": {"dopant": "Tl", "codopant": "Ta", "share": 50}, "added_cations_1e14_per_cm2": {"Ta": 3.63, "Tl": 3.63}, "method": "Learned potentials made this structure. NEP89 quenched the two films, and PET-MAD relaxed them, and then, with every mass set to 25 u, melted the middle of the stack at 5000 K, held it at 3200 K for 4.5 ps, cooled it to 1400 K in 9 ps and then to 100 K, and relaxed it. r²SCAN at 500 eV (PAW, Γ point, dipole correction) then relaxed it for up to 12 steps, towards 0.12 eV/Å. Atoms tagged 0 stayed where the potentials put them, and those tagged 2 moved as one body. The undoped stacks' and crystalline oxides' values were calculated beforehand in the DFT code, with the same PAW files. A threshold shift is the vacuum step of a blank, which is the same stack with a layer of HfO₂, less this stack's.", "check_against_measurements": "This method missed its check: for six elements, differences between mean shifts were 0.32 V off, where 0.25 was allowed and predicting no change gives 0.44. That supports a large change's direction, and not its size. The other quantities are unchecked. No measured shift was compared for Tl.", "limits": "There is no silicon channel, gate metal or fixed charge, and the layer was put at the interface by hand. The potentials have no explicit long-range electrostatics. PET-MAD's energies favour large dipoles more than r²SCAN's do, so it probably exaggerates differences between layers. The slab's free faces can set its gap. The melt's height is fixed by an assumed volume for each oxide, which the added thickness mostly repeats.", "note": "This is one small glass. Its step scatters from glass to glass by 0.6 to 1.2 V, depending on the layer, so only the mean of many is a prediction. A state's shares are as the DFT code divides it among the atoms, and another division would give other shares.", "zero_of_the_shifts": "The blank only adds HfO₂ to HfO₂, which should shift nothing, yet its vacuum step lies 0.26 ± 0.05 V from that of the stack with no layer, for an unknown cause. So the zero of these shifts is unsure by about that much, and those from the blank were mostly more negative than the measured ones.", "threshold_shift_of_all_cells_V": {"mean": -0.627, "standard_error": 0.073, "cells": 128, "mean_from_the_stack_with_no_layer": -0.362}, "r2SCAN": {"vacuum_step_hafnia_less_silica_eV": -0.05, "slab_gap_eV": 2.878, "highest_filled_state_shares": {"Si": 0.0, "O": 0.64, "Hf": 0.01, "Ta": 0.03, "Tl": 0.32}, "lowest_empty_state_shares": {"Si": 0.42, "O": 0.56, "Hf": 0.0, "Ta": 0.0, "Tl": 0.02}, "threshold_shift_V": -1.478, "largest_force_left_eV_per_angstrom": 0.104, "dopants": {"Ta": {"effective_coordination_number": 4.73, "oxygen_bond_angstrom": 1.928, "share_of_its_oxygens_on_Si": 0.22, "share_of_its_oxygens_on_Hf": 0.5}, "Tl": {"effective_coordination_number": 2.74, "oxygen_bond_angstrom": 2.52, "share_of_its_oxygens_on_Si": 0.1, "share_of_its_oxygens_on_Hf": 0.6}}, "Si_O_Si_bridges": 45, "oxygens_on_one_Si": 5, "O_O_bonds": 0}, "structure_from_the_learned_potentials": {"cell_angstrom": [10.5, 10.5, 29.0], "elements": "Si O O O O O O O O O Si O Si O O Si Si Si O O O O Si O O O O O Si O O Si O O O Si Si O O O O O O O O Si O Si O O Si Si Si O Si Si Si Si O O Si O O Si O O O Si O O Si O O O Hf Hf Hf O O Hf Hf O O O O Hf O O O Hf O O Hf O O O Hf O O Hf Hf Hf O Hf O O O O Hf O Hf O O O Hf Hf O O O O Hf O Hf O Hf O O O O Hf O O O O O O O Hf O O O O Hf Hf O O O Ta O O Ta Tl O Tl Tl O Ta Tl O O O O Ta O", "tags": "10111111100010110000100100100100111111000100100010111111100011001100011121121111111122221112121212122121122122222111212221212212122211211121122211111111111111111111", "positions_angstrom": [[6.69, 4.461, 11.395], [1.604, 3.578, 8.411], [8.982, 1.645, 9.395], [10.027, 3.794, 10.245], [7.859, 5.518, 11.672], [8.115, 9.69, 9.6], [7.81, 10.48, 12.102], [5.752, 4.751, 10.101], [5.639, 9.857, 10.524], [5.848, 6.997, 8.773], [1.526, 3.075, 6.878], [8.261, 9.441, 5.146], [9.012, 2.585, 10.696], [1.726, 1.472, 6.812], [9.772, 7.162, 11.78], [0.444, 8.246, 12.088], [8.939, 3.014, 5.792], [4.393, 4.19, 6.82], [9.164, 0.213, 7.269], [5.529, 4.785, 5.761], [3.92, 1.22, 9.988], [5.599, 0.946, 5.975], [9.341, 0.075, 5.652], [10.44, 9.801, 12.297], [7.541, 5.536, 7.331], [2.897, 3.779, 6.214], [1.838, 3.196, 15.965], [0.413, 10.182, 5.39], [8.28, 0.438, 8.59], [1.967, 7.616, 11.945], [4.138, 5.215, 8.052], [7.196, 8.347, 5.778], [1.514, 5.492, 10.363], [7.274, 8.019, 11.424], [3.067, 9.272, 9.842], [9.31, 0.384, 12.695], [1.524, 9.458, 9.289], [5.747, 4.562, 12.687], [1.435, 9.415, 7.63], [3.192, 10.084, 5.742], [8.231, 4.339, 5.089], [9.678, 1.796, 11.933], [5.116, 2.912, 7.515], [6.744, 0.899, 8.305], [8.46, 6.747, 9.453], [7.1, 5.345, 5.771], [7.702, 2.66, 6.816], [7.386, 6.855, 8.274], [1.303, 0.626, 9.617], [7.171, 6.848, 5.091], [1.079, 4.035, 9.918], [4.862, 5.864, 9.332], [2.404, 1.627, 10.091], [7.513, 3.085, 11.096], [4.39, 10.146, 9.566], [8.393, 6.894, 11.065], [7.194, 9.547, 10.933], [1.708, 10.411, 6.374], [7.702, 8.119, 7.308], [9.097, 1.572, 5.001], [4.462, 5.274, 13.432], [3.216, 5.344, 12.391], [4.488, 10.1, 7.971], [6.295, 1.896, 7.113], [0.544, 8.628, 10.178], [2.515, 6.102, 15.945], [5.653, 8.899, 5.796], [4.717, 10.113, 6.362], [10.487, 3.394, 6.303], [1.998, 2.956, 10.814], [2.602, 6.319, 11.272], [3.822, 6.639, 10.261], [4.721, 5.858, 23.999], [1.1, 5.887, 20.255], [5.115, 5.88, 18.696], [6.16, 9.362, 22.472], [10.388, 2.235, 18.383], [4.093, 4.169, 14.51], [1.246, 7.641, 18.247], [7.757, 0.587, 19.813], [2.546, 7.592, 19.829], [3.839, 0.491, 18.214], [6.391, 2.249, 20.343], [6.631, 5.865, 20.342], [2.28, 5.86, 23.948], [0.91, 2.361, 22.467], [9.972, 9.36, 23.999], [5.045, 0.611, 22.181], [3.843, 7.547, 18.111], [5.068, 2.166, 18.494], [8.934, 9.455, 20.129], [10.294, 7.611, 22.184], [5.089, 9.326, 18.472], [5.046, 7.609, 22.186], [0.046, 9.103, 16.479], [10.296, 4.111, 22.183], [10.385, 9.282, 18.592], [2.28, 2.361, 23.94], [4.717, 6.736, 14.123], [8.826, 4.109, 23.576], [6.163, 2.36, 22.477], [7.579, 3.982, 19.894], [9.972, 5.86, 23.999], [7.697, 7.757, 19.907], [3.462, 4.532, 18.199], [5.045, 4.109, 22.185], [2.321, 0.608, 21.985], [4.56, 2.762, 16.663], [0.911, 5.861, 22.473], [2.28, 9.364, 23.946], [3.573, 4.108, 23.573], [7.53, 2.363, 23.955], [7.573, 4.106, 21.992], [9.029, 0.378, 18.06], [2.353, 4.116, 19.869], [10.493, 5.906, 18.299], [7.573, 0.616, 21.992], [1.168, 2.352, 20.342], [7.572, 7.61, 21.991], [4.72, 9.359, 23.996], [3.574, 0.608, 23.571], [0.892, 4.031, 18.392], [6.16, 5.859, 22.475], [6.129, 4.034, 18.503], [3.574, 7.609, 23.574], [7.53, 9.364, 23.946], [6.395, 9.382, 20.297], [2.323, 4.112, 21.986], [1.163, 9.311, 20.294], [8.825, 7.61, 23.575], [9.974, 2.359, 23.996], [10.294, 0.61, 22.181], [9.586, 2.354, 16.587], [1.073, 0.586, 18.408], [4.721, 2.358, 23.999], [3.63, 2.418, 19.884], [3.691, 9.289, 20.019], [2.522, 0.587, 19.823], [7.53, 5.861, 23.948], [7.854, 9.426, 16.067], [8.86, 4.899, 18.772], [2.323, 7.61, 21.99], [0.91, 9.36, 22.471], [8.826, 0.61, 23.575], [6.351, 0.558, 18.351], [10.382, 6.209, 16.31], [5.159, 8.908, 16.393], [3.271, 4.207, 16.258], [8.886, 2.344, 19.748], [2.668, 8.555, 15.504], [4.157, 7.393, 15.917], [10.373, 3.785, 14.717], [3.728, 5.918, 20.202], [4.65, 0.727, 15.036], [7.876, 7.312, 15.231], [5.076, 5.812, 16.621], [0.947, 7.715, 15.632], [6.971, 3.971, 15.747], [9.287, 0.666, 14.258], [6.35, 7.588, 18.472], [0.433, 7.886, 13.855], [6.967, 1.533, 15.757], [8.499, 0.613, 16.049], [9.232, 7.499, 18.663]]}, "structure_after_r2SCAN": {"cell_angstrom": [10.5, 10.5, 29.0], "elements": "Si O O O O O O O O O Si O Si O O Si Si Si O O O O Si O O O O O Si O O Si O O O Si Si O O O O O O O O Si O Si O O Si Si Si O Si Si Si Si O O Si O O Si O O O Si O O Si O O O Hf Hf Hf O O Hf Hf O O O O Hf O O O Hf O O Hf O O O Hf O O Hf Hf Hf O Hf O O O O Hf O Hf O O O Hf Hf O O O O Hf O Hf O Hf O O O O Hf O O O O O O O Hf O O O O Hf Hf O O O Ta O O Ta Tl O Tl Tl O Ta Tl O O O O Ta O", "tags": "10111111100010110000100100100100111111000100100010111111100011001100011121121111111122221112121212122121122122222111212221212212122211211121122211111111111111111111", "positions_angstrom": [[6.68, 4.334, 11.348], [1.604, 3.578, 8.411], [9.009, 1.651, 9.342], [10.069, 3.737, 10.308], [7.768, 5.455, 11.684], [8.122, 9.674, 9.575], [7.792, 10.423, 12.076], [5.824, 4.672, 10.004], [5.65, 9.737, 10.493], [5.848, 6.997, 8.773], [1.526, 3.075, 6.878], [8.261, 9.441, 5.146], [9.067, 2.502, 10.701], [1.726, 1.472, 6.812], [9.815, 6.942, 11.7], [0.42, 8.024, 12.184], [8.939, 3.014, 5.792], [4.393, 4.19, 6.82], [9.164, 0.213, 7.269], [5.529, 4.785, 5.761], [3.933, 1.114, 10.066], [5.599, 0.946, 5.975], [9.341, 0.075, 5.652], [10.374, 9.562, 12.384], [7.541, 5.536, 7.331], [2.897, 3.779, 6.214], [1.644, 2.778, 15.681], [0.413, 10.182, 5.39], [8.28, 0.438, 8.59], [1.979, 7.524, 11.954], [4.138, 5.215, 8.052], [7.196, 8.347, 5.778], [1.54, 5.467, 10.29], [7.339, 7.964, 11.415], [3.07, 9.171, 9.81], [9.306, 0.243, 12.671], [1.512, 9.384, 9.292], [5.652, 4.319, 12.572], [1.435, 9.415, 7.63], [3.192, 10.084, 5.742], [8.231, 4.339, 5.089], [9.756, 1.601, 11.85], [5.116, 2.912, 7.515], [6.744, 0.899, 8.305], [8.454, 6.675, 9.441], [7.1, 5.345, 5.771], [7.702, 2.66, 6.816], [7.386, 6.855, 8.274], [1.319, 0.552, 9.671], [7.171, 6.848, 5.091], [1.105, 3.991, 9.924], [4.899, 5.823, 9.336], [2.422, 1.532, 10.17], [7.57, 2.994, 11.107], [4.386, 10.06, 9.571], [8.392, 6.783, 11.053], [7.209, 9.48, 10.907], [1.708, 10.411, 6.374], [7.702, 8.119, 7.308], [9.097, 1.572, 5.001], [4.352, 4.926, 13.361], [3.105, 5.127, 12.338], [4.488, 10.1, 7.971], [6.295, 1.896, 7.113], [0.525, 8.534, 10.135], [2.342, 5.6, 15.845], [5.653, 8.899, 5.796], [4.717, 10.113, 6.362], [10.487, 3.394, 6.303], [2.035, 2.908, 10.8], [2.607, 6.223, 11.272], [3.9, 6.544, 10.349], [4.45, 5.281, 23.878], [0.84, 5.329, 20.117], [4.88, 5.313, 18.592], [5.889, 8.784, 22.352], [10.141, 1.71, 18.354], [3.982, 3.746, 14.358], [1.014, 7.082, 18.088], [7.468, 0.036, 19.689], [2.281, 7.029, 19.715], [3.571, -0.075, 18.127], [6.107, 1.69, 20.211], [6.379, 5.284, 20.21], [2.009, 5.283, 23.827], [0.639, 1.783, 22.346], [9.701, 8.782, 23.878], [4.774, 0.034, 22.06], [3.621, 6.995, 18.028], [4.781, 1.623, 18.347], [8.652, 8.914, 19.982], [10.023, 7.033, 22.064], [4.837, 8.789, 18.411], [4.776, 7.032, 22.065], [-0.241, 8.56, 16.415], [10.025, 3.534, 22.062], [10.11, 8.731, 18.486], [2.009, 1.783, 23.82], [4.6, 6.365, 14.093], [8.555, 3.531, 23.455], [5.892, 1.782, 22.356], [7.322, 3.402, 19.782], [9.701, 5.282, 23.878], [7.442, 7.193, 19.8], [3.272, 3.939, 18.068], [4.775, 3.531, 22.064], [2.05, 0.03, 21.864], [4.276, 2.154, 16.497], [0.64, 5.284, 22.352], [2.009, 8.786, 23.825], [3.302, 3.53, 23.452], [7.26, 1.785, 23.834], [7.303, 3.528, 21.871], [8.739, -0.155, 17.901], [2.136, 3.561, 19.746], [10.256, 5.319, 18.181], [7.302, 0.038, 21.871], [0.901, 1.796, 20.224], [7.302, 7.032, 21.87], [4.45, 8.782, 23.876], [3.303, 0.031, 23.45], [0.71, 3.464, 18.266], [5.889, 5.281, 22.354], [5.909, 3.462, 18.351], [3.304, 7.031, 23.454], [7.259, 8.786, 23.825], [6.125, 8.823, 20.178], [2.052, 3.534, 21.866], [0.89, 8.72, 20.17], [8.554, 7.032, 23.454], [9.703, 1.781, 23.875], [10.023, 0.032, 22.06], [9.42, 1.95, 16.547], [0.79, 0.03, 18.321], [4.45, 1.78, 23.878], [3.362, 1.854, 19.765], [3.418, 8.725, 19.936], [2.254, 0.021, 19.714], [7.26, 5.284, 23.827], [7.742, 9.137, 15.468], [8.648, 4.256, 18.651], [2.052, 7.032, 21.87], [0.64, 8.783, 22.35], [8.555, 0.032, 23.455], [6.077, 0.015, 18.212], [10.18, 5.666, 16.201], [5.008, 8.403, 16.341], [3.108, 3.686, 16.092], [8.615, 1.758, 19.686], [2.472, 8.088, 15.567], [3.96, 6.913, 15.886], [10.172, 3.396, 14.557], [3.47, 5.341, 20.083], [4.668, 0.225, 14.863], [7.573, 6.955, 14.925], [4.865, 5.279, 16.527], [0.768, 7.209, 15.647], [6.972, 3.683, 15.833], [9.254, 0.625, 14.212], [6.121, 7.031, 18.362], [0.36, 7.51, 13.846], [6.799, 1.252, 15.712], [8.318, 0.29, 15.921], [9.012, 6.899, 18.615]]}, "run_times": ["melt and quench of 2 cells with the learned potential PET-MAD, 64 runs (164 atoms): 2,117 to 5,622 s each on 4 vCPUs (AMD EPYC, Intel Xeon).", "r²SCAN relaxation, 128 runs (164 atoms): 115 to 777 s each on 16 vCPUs (AMD EPYC, Intel Xeon).", "HSE06 single point, 4 runs (164 atoms): 643 to 810 s each on 16 vCPUs (AMD EPYC)."]}